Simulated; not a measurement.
{"formula": "CuInZrSe3", "space_group": "P2_1/m", "property": "effective masses", "method": {"name": "r²SCAN without spin–orbit coupling or phonons, as the bare bands' conductivity masses, averaged over each edge's carriers at 300 K", "program": "The DFT code and BoltzTraP2 26.3.1", "known_error": "In our tests against HSE06 with spin–orbit coupling, r²SCAN's mean masses were 8% off for the electrons of 12 semiconductors and 13% off for the holes of nine, which were mostly too light."}, "notes": ["A carrier's mass is the harmonic mean over directions.", "The distance to the next band is the least at one k-point, among the states within 0.1 eV of the edge.", "Spin–orbit coupling on its heavy atoms can change the masses markedly.", "Coordinates of k are in the reciprocal axes of the conventional cell.", "The remaining notes are on the crystal's structure and ground state.", "r²SCAN puts Cu's and Ag's filled d levels too high, so such a compound's gap is typically 0.6 to 1.1 eV too narrow, and can close."], "caution": "Some of these results are doubtful; see the notes after them.", "structure": {"cell": {"a": 8.103, "b": 3.856, "c": 10.15, "beta": 111.98}, "sites": [["Cu", "2e", 0.0787, 0.25, 0.1014], ["In", "2e", 0.2747, 0.25, 0.8015], ["Zr", "2e", 0.6976, 0.25, 0.6673], ["Se", "2e", 0.0744, 0.25, 0.3389], ["Se", "2e", 0.5577, 0.25, 0.3715], ["Se", "2e", 0.7569, 0.25, 0.9402]], "relaxed_in": "r²SCAN", "starting_structure": "a calculated one from the Open Quantum Materials Database"}, "values": {"electron_mass_mₑ": 0.7, "electron_masses_by_direction_mₑ": {"along b": 0.44, "at 4° from the normal to the bc plane": 0.87, "at 4° from c": 1.2}, "electron_density_of_states_mass_mₑ": 1.1, "effective_density_of_conduction_states_at_300_K_per_cm3": 2.8e+19, "conduction_bottom_at": "near k = (0.12, 0, 0.19)", "distance_to_the_next_conduction_band_eV": 0.11, "hole_mass_mₑ": 1.1, "hole_masses_by_direction_mₑ": {"along b": 0.75, "at 10° from the normal to the ab plane": 1.1, "at 10° from a": 2.4}, "hole_density_of_states_mass_mₑ": 2.7, "effective_density_of_valence_states_at_300_K_per_cm3": 1.1e+20, "valence_top_at": "near k = (0.38, 0.03, −0.41)", "distance_to_the_next_valence_band_eV": 0.0}, "ground_state": {"method": "r²SCAN", "program": "dft", "energy_above_hull_meV_per_atom": 66, "magnetic_order": "none"}, "notes_on_the_results": {"notes": ["HSE06 puts the valence top at zone-boundary point k = (0.5, 0, −0.5), so the holes' masses may differ from these."]}, "run_times": {"this_property": ["r²SCAN single point with band energies, 6 runs (12 atoms, 72 k-points): from 8 s (bands at 55 k-points) to 36 s (bands at 264 k-points) on 16 vCPUs, summing to 1.8 min.", "r²SCAN single point with band energies (12 atoms, 72 k-points, bands at 2 k-points): 11 s on 4 vCPUs (AMD EPYC).", "BoltzTraP2, band interpolation and Boltzmann transport (12 atoms, 5 bands, 637 irreducible k-points): 32 s on 4 vCPUs (AMD EPYC).", "Together these used 31 vCPU-minutes."]}}